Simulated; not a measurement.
{"formula": "MnSe3O9", "space_group": "Cc", "property": "electric field gradients and quadrupole couplings", "method": {"name": "r²SCAN+U (U = 1.7 eV on Mn)", "program": "dft", "known_error": "In our tests on 74 crystals, none a known magnet or with a U, 83 quadrupole couplings lay typically 10% from the measured ones, but small ones can be far off, and in four salts with nearly degenerate d orbitals Fe's Mössbauer splittings were mostly 1.6 to 3 times too large."}, "notes": ["The gradients are for atoms at rest. Vzz is the tensor's principal value of largest size. A coupling is the size of eQVzz/h, for the isotope's tabulated quadrupole moment Q (Stone, IAEA, INDC(NDS)-0833, 2021). A site's number counts its element's sites in the structure's order.", "The gradients are those of the magnetic state, whose order, uneven filling of the orbitals or slight distortion can give a site a gradient or an asymmetry that the structure's symmetry forbids. Where it makes a site's atoms differ, the largest is given. An NQR line leaves out the hyperfine field of that order, which would split it.", "The remaining notes are on the crystal's structure and ground state.", "In our tests on oxides of divalent Mn or Ni, the gap in r²SCAN with a U was mostly too narrow, by up to 1.8 eV.", "r²SCAN+U can choose the wrong magnetic order, or give one to a crystal that really has none."], "caution": "Some of these results are doubtful; see the notes after them.", "structure": {"cell": {"a": 13.895, "b": 7.491, "c": 9.715, "beta": 125.8}, "sites": [["Mn", "4a", 0, 0.1983, 0], ["Se", "4a", 0.1374, 0.4302, 0.8209], ["Se", "4a", 0.2675, 0.0062, 0.7844], ["Se", "4a", 0.3542, 0.3526, 0.7009], ["O", "4a", 0.0486, 0.3294, 0.8536], ["O", "4a", 0.0577, 0.4294, 0.1656], ["O", "4a", 0.1357, -0.0028, 0.1055], ["O", "4a", 0.2138, 0.3748, 0.537], ["O", "4a", 0.2773, 0.1175, 0.9327], ["O", "4a", 0.3263, 0.1913, 0.3306], ["O", "4a", 0.3645, 0.1211, 0.7422], ["O", "4a", 0.383, 0.4584, 0.8662], ["O", "4a", 0.4528, 0.3901, 0.6667]], "relaxed_in": "r²SCAN+U (U = 1.7 eV on Mn)", "starting_structure": "a calculated one from the Alexandria database"}, "values": {"sites": {"Mn": {"Vzz_1e21_V_per_m2": 2.64, "asymmetry": 0.38, "Vzz_axis": "at 70° to its shortest bond (to O)", "isotope": "55Mn", "quadrupole_coupling_size_MHz": 21.1, "highest_NQR_line_MHz": 6.15}, "Se1": {"Vzz_1e21_V_per_m2": -32.3, "asymmetry": 0.68}, "Se2": {"Vzz_1e21_V_per_m2": 15.6, "asymmetry": 0.36}, "Se3": {"Vzz_1e21_V_per_m2": 11.1, "asymmetry": 0.38}, "O1": {"Vzz_1e21_V_per_m2": 11.8, "asymmetry": 0.99, "isotope": "17O", "quadrupole_coupling_size_MHz": 7.28, "highest_NQR_line_MHz": 1.93}, "O2": {"Vzz_1e21_V_per_m2": -11.7, "asymmetry": 0.91, "isotope": "17O", "quadrupole_coupling_size_MHz": 7.24, "highest_NQR_line_MHz": 1.94}, "O3": {"Vzz_1e21_V_per_m2": 18.0, "asymmetry": 0.27, "isotope": "17O", "quadrupole_coupling_size_MHz": 11.1, "highest_NQR_line_MHz": 3.29}, "O4": {"Vzz_1e21_V_per_m2": 17.7, "asymmetry": 0.44, "isotope": "17O", "quadrupole_coupling_size_MHz": 11.0, "highest_NQR_line_MHz": 3.18}, "O5": {"Vzz_1e21_V_per_m2": 18.4, "asymmetry": 0.13, "isotope": "17O", "quadrupole_coupling_size_MHz": 11.4, "highest_NQR_line_MHz": 3.4}, "O6": {"Vzz_1e21_V_per_m2": 17.9, "asymmetry": 0.17, "isotope": "17O", "quadrupole_coupling_size_MHz": 11.1, "highest_NQR_line_MHz": 3.31}, "O7": {"Vzz_1e21_V_per_m2": 17.2, "asymmetry": 0.88, "isotope": "17O", "quadrupole_coupling_size_MHz": 10.6, "highest_NQR_line_MHz": 2.87}, "O8": {"Vzz_1e21_V_per_m2": 18.0, "asymmetry": 0.16, "isotope": "17O", "quadrupole_coupling_size_MHz": 11.2, "highest_NQR_line_MHz": 3.33}, "O9": {"Vzz_1e21_V_per_m2": 18.4, "asymmetry": 0.1, "isotope": "17O", "quadrupole_coupling_size_MHz": 11.4, "highest_NQR_line_MHz": 3.41}}}, "ground_state": {"method": "r²SCAN+U", "program": "dft", "energy_above_hull_meV_per_atom": 116, "magnetic_order": "antiferromagnetic"}, "notes_on_the_results": {"notes": ["By Löwdin's projections, Mn's d orbitals hold 5.16 electrons, and dxy + dx²−y² − (dxz + dyz)/2 − dz² is +0.01, with z along the axis of Vzz. These counts move charge from anions to cations, so they compare only between sites with like neighbours, and to about 0.03 electron. A positive imbalance makes Vzz more positive, but uneven p orbitals, which aren't counted, often outweigh it.", "Where the asymmetry is near 1, Vzz's sign and axis say little."]}, "run_times": {"this_property": ["r²SCAN+U single point with electric field gradients (52 atoms, 64 k-points, spin-polarised): 7.2 min on 16 vCPUs (AMD EPYC).", "r²SCAN+U single point (52 atoms, 64 k-points, spin-polarised): 6.9 min on 16 vCPUs (AMD EPYC).", "Together these used 3.8 vCPU-hours."]}}